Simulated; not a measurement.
{"formula": "Rh4AgIn5", "space_group": "P4/mmm", "property": "optical response and colour of a metal", "method": {"name": "r²SCAN", "program": "dft", "known_error": "In our tests on 21 metals, its reflectance near 633 nm missed the measured one by 4 percentage points in the median, but by 19 to 28 in copper, TiN and AuAl₂, and in an earlier test by 38 in VN."}, "notes": ["The spectrum is that of independent particles, without local fields or spin–orbit coupling. The free electrons' damping isn't calculated, but taken as 0.1 eV. The transitions between bands are smeared by 0.1 eV, and their lifetimes, which would smooth peaks and dips, are left out.", "A reflectance is a flat surface's at normal incidence, and the colour is that of its mirror reflection in daylight. They and ε are means over polarisations. The film is free-standing and has that mean ε, and the sunlight is AM1.5G. The sphere is far smaller than the wavelength, and a value for a range is a mean over photon energy.", "The lowest plasmon is taken as the first energy at which ε₁ rises through zero with an ε₂ under 2, or under 5 if that zero is sharp. The strongest peak of energy loss can lie far higher. Over 8 eV ε₁ often grazes zero, so the plasmon can be many eV wide, and another zero could have counted. Its energy hasn't been tested against measurement."], "structure": {"cell": {"a": 3.15, "c": 17.272}, "sites": [["Rh", "2g", 0, 0, 0.2111], ["Rh", "2g", 0, 0, 0.4044], ["Ag", "1a", 0, 0, 0], ["In", "1d", 0.5, 0.5, 0.5], ["In", "2h", 0.5, 0.5, 0.1156], ["In", "2h", 0.5, 0.5, 0.3079]], "relaxed_in": "r²SCAN", "starting_structure": "a calculated one from the Alexandria database"}, "values": {"unscreened_plasma_energy_of_free_electrons_eV": 4.9, "least_unscreened_plasma_energy_over_polarisations_eV": 4.63, "polarisation_of_plasmon_and_onset": "along c", "lowest_plasmon_eV": 13.13, "interband_onset_eV": null, "reflectance_percent": {"450 nm": 47, "550 nm": 50, "633 nm": 53, "650 nm": 54}, "permittivity_at_633_nm": {"ε1": -2.7, "ε2": 14}, "interband_ε2": {"0.5 eV": 54, "0.75 eV": 38, "1 eV": 25, "1.25 eV": 21, "1.5 eV": 18, "2 eV": 14, "3 eV": 9.8, "5 eV": 9.3}, "plasmonic_quality_−ε1/ε2_at_633_nm": 0.19, "colour_CIELAB": {"L*": 76, "a*": 1, "b*": 3, "C*": 4}, "sunlight_absorbed_by_an_opaque_piece_percent": 41, "daylight_through_a_10_nm_film_percent": 32, "width_of_hyperbolic_range_eV": 0.0, "absorption_of_a_small_sphere_in_water_um2_per_um3": {"400 to 700 nm": 21, "700 to 1350 nm": 6.2}, "mean_interband_ε2_from_800_to_2500_nm": 30}, "ground_state": {"method": "r²SCAN", "program": "dft", "energy_above_hull_meV_per_atom": 58, "magnetic_order": "none"}, "notes_on_the_results": {"notes": ["The free electrons' plasma energy is 4.90 eV (4.6 across c and 5.4 along c). The plasmon is given for light polarised along c, where the crystal conducts best. That polarisation's ε₁ first rises through zero at 4.00 eV, but with an ε₂ of 7.0 that is too damped to count as a plasmon. The lowest zero that is sharp, or has little loss, is the plasmon at 13.13 eV.", "For light polarised along c, the ε₂ of the transitions between bands is already over 1 at 0.3 eV, the lowest energy that is looked at, so no onset is given. A clear window, in which it stays under 1 just above the plasmon, is looked for only where the plasmon lies under 5 eV.", "At 633 nm, depending on the polarisation, it reflects 51% across c and 56% along c, a contrast of 5 points.", "The absorption of a small sphere of it in water has no strong, clear peak between 0.5 and 5 eV, but rises to 47 μm² per μm³ by 5 eV. The sphere's plasmon needs ε₁ near −3.5 and a small ε₂.", "From 3.10 eV to 3.99 eV, ε₁ is negative for one polarisation and positive for another, and that is the widest of several such stretches. But to count as hyperbolic it has to be larger in size than ε₂ in both, and no such range is 0.05 eV wide. Within that stretch it comes nearest at 3.60 eV, where ε is 1.5 + 8.0i across c and −1.4 + 8.8i along c."]}, "run_times": {"this_property": ["r²SCAN single point with independent-particle optics (10 atoms, 392 k-points, 149 bands, k·p interpolation between the k-points): 2.2 min on 4 vCPUs (AMD EPYC)."]}}